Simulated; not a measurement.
{"formula": "Cr5B3", "space_group": "I4/mcm", "property": "relaxed structure and ground state", "method": {"name": "MS2", "program": "VASP 6.6.1", "in_general": "The crystal is relaxed with density functional theory in VASP, a plane-wave PAW code, using MS2, a meta-GGA functional, with spin. DFT starts from a learned potential's guess (PET-MAD or PET-OMat) where that lies near the starting structure, and from the starting structure too where the guess goes far. A few collinear magnetic orders are tried wherever a moment survives, and the relaxation keeps the starting symmetry unless such an order lowers it. All this is at 0 K, for perfectly ordered crystals, without zero-point energy, spin–orbit coupling, a Hubbard U or long-range dispersion forces. VASP gives the energies, forces and stresses, and our own optimiser moves the atoms and the cell, with the stress corrected for the finite cutoff. In our tests, runs on one structure settled in states up to 0.17 eV per atom apart, and volumes were up to 8% too small."}, "structure": {"cell": {"a": 5.407, "c": 9.848}, "sites": [["Cr", "4c", 0, 0, 0], ["Cr", "16l", 0.172, 0.672, 0.1459], ["B", "4a", 0, 0, 0.25], ["B", "8h", 0.3826, 0.8826, 0]], "relaxed_in": "MS2", "starting_structure": "a calculated one from the Materials Project", "before_relaxation": {"space_group": "I4/mcm", "cell": {"a": 5.41, "c": 9.864}, "sites": [["Cr", "4c", 0, 0, 0], ["Cr", "16l", 0.1711, 0.6711, 0.146], ["B", "4a", 0, 0, 0.25], ["B", "8h", 0.3819, 0.8819, 0]]}}, "values": {"volume_Å3_per_atom": 9.0, "density_g_per_cm3": 6.75, "formation_energy_eV_per_atom": -0.252, "band_gap_eV": 0.0, "magnetic_order": "none"}, "notes_on_the_results": {"notes": ["Relaxed Cr₅B₃: space group I4/mcm, 16 atoms in the primitive cell, 9.00 Å³ per atom, 6.75 g/cm³", "Neighbours: Cr1 has 6 B (4 at 2.16 and 2 at 2.46 Å) and 8 Cr at 2.46 Å [CrB₆ octahedron, uneven bonds]. Cr2 has 5 B (2 at 2.14, 1 at 2.16 and 2 at 2.25 Å) and 11 Cr at 2.37 to 2.87 Å. B1 has 10 Cr (8 at 2.25 and 2 at 2.46 Å). B2 has 1 B at 1.80 Å and 8 Cr (4 at 2.14 and 4 at 2.16 Å).", "Formation energy: −0.252 eV per atom, from antiferromagnetic bcc Cr (space group Im-3m) and α-rhombohedral B (space group R-3m).", "Magnetism: no moments.", "No state is clearly lower than this one, of those found from 17 collinear starts. On the structure relaxed from parallel spins, rougher runs with fewer k-points give the states these energies in meV per magnetic atom, by the share of Cr2–Cr2 pairs that are opposed: no moments, 0; all at 2.37 Å and none at 2.63 Å (0.2 μB on Cr), +0.9. The atoms that count as magnetic here are 4/5 of the Cr.", "Band gap (MS2): none, so it is a metal. The density of states at the Fermi level, averaged over about 0.1 eV, is 0.66 per eV per atom."]}, "run_times": {"this_calculation": ["The learned potential PET-OMat, first guess at the structure, which DFT may not use (16 atoms): 9 s on 4 vCPUs (AMD EPYC).", "VASP, MS2 single point, 10 runs (16 atoms, light settings): from 6.0 min (32 k-points, spin-polarised) to 27 min (200 k-points, spin-polarised) on 4 vCPUs, summing to 3.0 h.", "VASP, MS2 single point, 39 runs: from 9.1 min (16 atoms, 392 k-points) to 2.5 h (16 atoms, 147 k-points, spin-polarised, light settings) on 16 vCPUs, summing to 19 h.", "The learned potential PET-OMat, finite-difference Hessian to precondition DFT's relaxation, 8 runs (16 atoms): 8 to 11 s each on 4 vCPUs, summing to 74 s.", "VASP, MS2 relaxation, 5 runs (16 atoms): from 19 min (392 k-points, 3 steps) to 64 min (147 k-points, spin-polarised, 7 steps) on 16 vCPUs (AMD EPYC), summing to 3.5 h.", "VASP, MS2 relaxation, 3 runs (16 atoms, 392 k-points, spin-polarised): from 45 min (4 steps) to 75 min (3 steps) on 32 vCPUs, summing to 3.0 h.", "VASP, MS2 single point with band energies (16 atoms, 300 k-points, bands at 90 k-points): 10 min on 16 vCPUs (AMD EPYC).", "Together these used 466 vCPU-hours."]}}